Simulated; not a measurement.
{"formula": "SmMgIn", "space_group": "P-62m", "property": "Raman spectrum", "method": {"name": "harmonic modes at Γ, from force constants by perturbation theory in r²SCAN", "program": "Our DFT code, with our own scripts for the modes and their symmetries", "known_error": "In our tests on 8 metals, half of 23 measured Raman lines were met within 2.1%, but three were 13 to 15% off."}, "notes": ["The lines' areas aren't calculated.", "The k-points can move a metal's low modes far: in our tests a denser mesh raised one by half in one metal, and made a large imaginary one real in another.", "Our tests of these vibrations against measurement had no crystal with a partly filled 4f shell in the core.", "The remaining notes are on the crystal's structure and ground state.", "Sm is calculated as trivalent, with its 4f electrons held in the core, so their moment and levels are left out. Its PAW file is pslibrary's, regenerated with an added f projector that was set by agreement with VASP."], "caution": "Some of these results are doubtful; see the notes after them.", "values": {"lines_allowed_by_symmetry": 10, "strongest_line_cm-1": null, "strongest_line_percent_of_area": null, "strongest_line_efficiency_1e-9_per_cm_per_sr": null, "total_efficiency_1e-9_per_cm_per_sr": null, "lines": [{"frequency_cm-1": 75, "symmetry": "A1′", "kinetic_energy_and_motion": "Sm 99%"}, {"frequency_cm-1": 82, "symmetry": "E′", "kinetic_energy_and_motion": "Sm 57%, In 43%"}, {"frequency_cm-1": 91, "symmetry": "E″", "kinetic_energy_and_motion": "Sm 100%"}, {"frequency_cm-1": 104, "symmetry": "E′", "kinetic_energy_and_motion": "In 88%"}, {"frequency_cm-1": 109, "symmetry": "E′", "kinetic_energy_and_motion": "In 50%, Sm 47%"}, {"frequency_cm-1": 121, "symmetry": "E′", "kinetic_energy_and_motion": "In 59%, Sm 37%"}, {"frequency_cm-1": 194, "symmetry": "E″", "kinetic_energy_and_motion": "Mg 100%"}, {"frequency_cm-1": 200, "symmetry": "E′", "kinetic_energy_and_motion": "Mg 84%"}, {"frequency_cm-1": 234, "symmetry": "E′", "kinetic_energy_and_motion": "Mg 93%"}, {"frequency_cm-1": 262, "symmetry": "A1′", "kinetic_energy_and_motion": "Mg 99%"}], "optical_modes_by_where_symmetry_allows_them": {"Raman": "2A1′ + 2E″", "infrared": "3A2″", "Raman and infrared": "6E′", "neither Raman nor infrared": "A1″ + 2A2′"}}, "structure": {"cell": {"a": 7.62, "c": 4.721}, "sites": [["Sm", "3f", 0.4319, 0, 0], ["Mg", "3g", 0.7588, 0, 0.5], ["In", "1a", 0, 0, 0], ["In", "2d", "1/3", "2/3", 0.5]], "relaxed_in": "r²SCAN", "starting_structure": "a measured one from the Crystallography Open Database"}, "ground_state": {"method": "r²SCAN", "program": "our DFT code", "energy_above_hull_meV_per_atom": 0, "magnetic_order_without_4f_moments": "none"}, "notes_on_the_results": {"notes": ["In r²SCAN the crystal has no gap, so any laser would be in resonance.", "A separate calculation of its harmonic spectrum, by frozen waves, found no imaginary mode at its own wavevectors.", "The remaining notes are on the crystal's structure and ground state.", "Learned potentials relaxed some other structures of this formula and put them higher, and DFT didn't calculate them, so one may still be lower."]}, "run_times": {"this_property": ["Our DFT code, r²SCAN DFPT Γ-point phonons with their ground state (9 atoms, 539 k-points): 20 min on 16 vCPUs (Intel Xeon)."]}}